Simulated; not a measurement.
{"formula": "SrCaIrAl", "space_group": "R3m", "property": "one free layer's structure and bands, and the energy to peel it off the crystal", "method": {"name": "r²SCAN+rVV10", "program": "dft", "known_error": "In our tests its exfoliation energies lay within the wide scatter of measurements for three crystals and 35% under the one measurement for a fourth, and of gapless layers only graphene has been compared, whose work function it put 0.3 eV too low."}, "notes": ["The layer is polar, so its work functions are for its lower face and then its upper one, by the heights in its structure.", "The layer's values leave out spin–orbit coupling.", "The layer was relaxed with about 14 Å of vacuum between its images, keeping its symmetry, and wasn't tested for distortions or unstable vibrations. Its cell is converged to about 0.3% by its stress, with any steps made between relaxations in fixed cells.", "The space group and the ground state are the bulk crystal's, as are the sizes of the errors in the later notes, though their warnings about the method hold for the layer too."], "caution": "Some of these results are doubtful; see the notes after them.", "structure": {"free_layer": {"layer_group_in_its_standard_setting": "p3m1", "cell": {"a": 4.286, "b": 4.286, "gamma": 120.0}, "columns": ["element", "x", "y", "height_Å"], "atoms": [["Sr", 0.0, 0.0, -1.952], ["Ca", 0.0, 0.0, 1.952], ["Ir", 0.3333, 0.6667, 0.12], ["Al", 0.6667, 0.3333, 0.138]], "relaxed_in": "r²SCAN+rVV10"}, "bulk_crystal": {"cell": {"a": 4.232, "c": 23.474}, "sites": [["Sr", "3a", 0, 0, 0], ["Ca", "3a", 0, 0, 0.1754], ["Ir", "3a", 0, 0, 0.4259], ["Al", "3a", 0, 0, 0.7601]], "relaxed_in": "r²SCAN+rVV10", "starting_structure": "a calculated one from the Alexandria database"}}, "values": {"exfoliation_energy_meV_per_Å2": 41.3, "exfoliation_energy_meV_per_atom": 160, "layer_band_gap_eV": 0.0, "layer_states_at_fermi_level_per_eV_per_atom": 0.55, "layer_work_function_eV": [2.79, 2.56], "layer_step_in_vacuum_level_eV": 0.23, "layer_magnetic_order": "none", "layer_thickness_between_outermost_nuclei_Å": 3.9, "layer_strain_when_freed_percent": 1.3, "layer_spacing_in_the_crystal_Å": 7.82, "shortest_contact_between_layers_Å": 4.44}, "ground_state": {"method": "r²SCAN+rVV10", "program": "dft", "energy_above_hull_meV_per_atom": 69, "magnetic_order": "none"}, "notes_on_the_results": {"notes": ["Those differ slightly, which adds to the error of any difference between the runs, and can by itself fail a check.", "The shortest contact between the crystal's layers is Sr–Ca, which may be partly a chemical bond, unlike those in the van der Waals crystals of our tests."]}, "run_times": {"this_property": ["r²SCAN+rVV10 single point, 3 runs (4 atoms, 1,521 k-points): 31 to 74 s each on 4 vCPUs (AMD EPYC), summing to 2.7 min.", "r²SCAN+rVV10 single point (4 atoms, 1,521 k-points): 40 s on 16 vCPUs (AMD EPYC).", "r²SCAN+rVV10 single point, 4 runs (4 atoms, 169 k-points, cell with vacuum): from 22 s to 2.5 min (spin-polarised) on 4 vCPUs (AMD EPYC), summing to 5.3 min.", "r²SCAN+rVV10 relaxation in a fixed cell, 3 runs (4 atoms, 169 k-points, cell with vacuum, 4 steps): 50 to 76 s each on 4 vCPUs (AMD EPYC), summing to 3.1 min.", "r²SCAN+rVV10 single point with band energies (4 atoms, 169 k-points, bands at 111 k-points, cell with vacuum): 37 s on 4 vCPUs (AMD EPYC).", "Together these used 57 vCPU-minutes."]}}